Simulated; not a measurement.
{"formula": "Rb2AgEuF6", "space_group": "P-1", "property": "orbital make-up of the electronic states", "method": {"name": "r²SCAN, with Löwdin's projections of the states", "program": "our DFT code", "known_error": "In our tests on 61 crystals, our DFT code and VASP agreed within 0.05 eV on a centre and 1 point on a share nine times in ten, but another choice of orbitals often changes a share by 10 to 60% of itself, and typically moves a centre by 0.1 eV, or by 0.3 for an early metal's d and 0.7 for a metal's p."}, "notes": ["Our DFT code projects the states on free atoms' orbitals, made orthogonal by Löwdin's method, and our own script averages over energy, so counts and shares are approximate.", "A shell's centre is the mean energy of the middle 80% of its filled states, over all its element's atoms, and its marks are the means around their 10% and 90% points. Its count includes its share of the bonds, so a formally empty shell has one too.", "What a shell has below the lowest energy that is counted, as in the 2s bands of N, O and F, is left out, so its count can be short.", "Energies are from the valence-band top, and states are counted down to −12 eV, or −17 for Rb 4p. A shell may have gaps between its marks, so its centre is a mean and needn't be a level. Weight in a distant band can pull a mark far out, and the centre too.", "The shares of the highest filled and the lowest empty state are means over any states that are degenerate with them. Those within 0.3 eV can differ, since a flatter band nearby can outweigh that state.", "The rest of the states lies in shells that aren't named, such as most elements' outer s, or in no orbital, as between the atoms. Most metals' empty p shells aren't projected on, so their neighbours' counts and shares take in part of that weight.", "The d shell of Eu is wide enough to take in part of the neighbours' states, so its weight in the filled states can be too high.", "These states are calculated without spin–orbit coupling, which would split Eu 4f and Rb 4p.", "The remaining notes are on the crystal's structure and ground state.", "r²SCAN puts Eu's filled 4f levels too high, which narrows the gap of a compound of divalent Eu or closes it, and its volume can be 5% too small. It also binds trivalent Eu too weakly, by about 0.6 eV for each Eu atom beyond its usual error, in our test against measurement.", "Beside the open 4f shell of trivalent Ce, Eu or Yb, the gap in r²SCAN usually opens at the 4f levels, and was 4 to 8 times too narrow in our tests on five oxides.", "r²SCAN can choose the wrong magnetic order, or give one to a crystal that really has none."], "caution": "The crystal's structure or ground state is in some doubt; see the notes after the results.", "values": {"filled_shells": {"Rb 4p": {"electrons_per_atom": 6.0, "centre_eV": -9.74, "lower_mark_eV": -9.8, "upper_mark_eV": -9.7}, "Ag 4d": {"electrons_per_atom": 9.9, "centre_eV": -1.01, "lower_mark_eV": -3.0, "upper_mark_eV": -0.3}, "Eu 5d": {"electrons_per_atom": 1.0, "centre_eV": -4.24, "lower_mark_eV": -6.4, "upper_mark_eV": -3.4}, "Eu 4f": {"electrons_per_atom": 6.2, "centre_eV": -1.11, "lower_mark_eV": -2.3, "upper_mark_eV": -0.6}, "F 2p": {"electrons_per_atom": 5.6, "centre_eV": -3.71, "lower_mark_eV": -4.6, "upper_mark_eV": -3.0}}, "shares_within_0.3_eV_of_the_valence_band_top_percent": {"Ag 4d": 67, "F 2p": 19, "Eu 4f": 12, "the rest": 2}, "shares_within_0.3_eV_of_the_conduction_band_bottom_percent": {"Eu 4f": 83, "F 2p": 9, "Ag 4d": 6, "the rest": 1}, "shares_of_the_highest_filled_state_percent": {"Ag 4d": 60, "F 2p": 24, "Eu 4f": 15, "the rest": 1}, "shares_of_the_lowest_empty_state_percent": {"Eu 4f": 92, "F 2p": 4, "Ag 4d": 1, "the rest": 2}, "other_spins_edge_below_the_valence_band_top_eV": 0.25, "other_spins_edge_above_the_conduction_band_bottom_eV": 3.22, "top_and_bottom_have_opposite_spins": false}, "structure": {"cell": {"a": 6.357, "b": 6.366, "c": 6.378, "alpha": 61.39, "beta": 61, "gamma": 62.03}, "sites": [["Rb", "2i", 0.2553, 0.2381, 0.2421], ["Ag", "1a", 0, 0, 0], ["Eu", "1h", 0.5, 0.5, 0.5], ["F", "2i", 0.1795, 0.3417, 0.7663], ["F", "2i", 0.3047, 0.8004, 0.6788], ["F", "2i", 0.3057, 0.7653, 0.2141]], "relaxed_in": "r²SCAN", "starting_structure": "a calculated one, made by putting other elements into a structure from the Materials Project or the Crystallography Open Database and relaxing it with the learned potential PET-OMat"}, "ground_state": {"method": "r²SCAN", "program": "our DFT code", "energy_above_hull_meV_per_atom": 52, "magnetic_order": "ferromagnetic", "kind_of_order_is_decided_in_this_method": false}, "notes_on_the_results": {"notes": ["The highest energy at which Rb 4p holds most of the states is −9.60 eV, and the next band begins 4.55 eV above that.", "The remaining notes are on the crystal's structure and ground state.", "The crystal's relaxation began in space group I4/m with 10 atoms in the primitive cell, and didn't keep that symmetry.", "Its Eu has a moment of about 6 μB, which marks it as trivalent, or nearly so. The real trivalent ion has no moment in its ground state, since its orbital moment, which is left out here, cancels its spin. r²SCAN also puts its one empty majority-spin 4f level at or just above the Fermi level, which closes any real gap or makes it far too narrow.", "The magnetic order is undecided, since the lowest states are too close to rank with confidence.", "The gap depends on the order: in r²SCAN and on the same k-points, another state, with opposed spins and no net moment, has a gap that is 0.12 eV wider."]}, "run_times": {"this_property": ["Our DFT code, r²SCAN single point with density of states (20 atoms, 108 k-points, 660-point k-mesh for the density of states, spin-polarised): 3.1 min on 16 vCPUs (AMD EPYC)."]}}